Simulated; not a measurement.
{"formula": "Y4MgMn3O12", "space_group": "P-1", "property": "band gap and magnetic moments under pressure", "method": {"name": "r²SCAN+U (U = 1.7 eV on Mn), from cells of slightly less and more volume with the shape and atoms relaxed, at 0 K", "program": "dft", "known_error": "In our tests of r²SCAN on nine mostly stiff crystals without moments, the gap's dE/d ln V was on average 1.0 eV from the measured one and its dE/dP 7 meV per GPa, though a soft crystal's error per GPa can be many times that, and those tests say nothing of a magnet's slopes."}, "notes": ["The remaining notes are on the crystal's structure and ground state.", "In our tests on oxides, the gap in r²SCAN with a U missed measured ones by 0.5 eV on average, and was about as often too wide as too narrow.", "r²SCAN+U can choose the wrong magnetic order, or give one to a crystal that really has none."], "structure": {"cell": {"a": 5.25, "b": 5.606, "c": 7.553, "alpha": 89.69, "beta": 89.55, "gamma": 89.34}, "sites": [["Y", "2i", 0.0211, 0.5743, 0.7534], ["Y", "2i", 0.4849, 0.0699, 0.7498], ["Mg", "1a", 0, 0, 0], ["Mn", "1b", 0, 0, 0.5], ["Mn", "1e", 0.5, 0.5, 0], ["Mn", "1h", 0.5, 0.5, 0.5], ["O", "2i", 0.1041, 0.0348, 0.2568], ["O", "2i", 0.2071, 0.3199, 0.5574], ["O", "2i", 0.2068, 0.3135, 0.9474], ["O", "2i", 0.3039, 0.8123, 0.5528], ["O", "2i", 0.3176, 0.7907, 0.9418], ["O", "2i", 0.3871, 0.5386, 0.2404]], "relaxed_in": "r²SCAN+U (U = 1.7 eV on Mn)", "starting_structure": "a guess, made by putting other elements into another crystal's structure, and relaxing or resizing it with learned potentials"}, "values": {"gap_slope_with_pressure_meV_per_GPa": -19.4, "gap_slope_with_log_volume_eV": 3.46, "least_direct_gap_slope_with_log_volume_eV": 2.74, "log_moment_slope_with_log_volume": 0.23, "hydrostatic_bulk_modulus_GPa": 178}, "ground_state": {"method": "r²SCAN+U", "program": "dft", "energy_above_hull_meV_per_atom": 8, "band_gap_eV": 0.45, "magnetic_order": "ferromagnetic"}, "notes_on_the_results": {"notes": ["With 2% less and more volume (steps of 0.02 in ln V), and the shape and atoms relaxed, in the same magnetic order, the pressure changes by +3.73 and −3.39 GPa, which is a bulk modulus of 178 GPa. Each 1% of volume changes a by 0.33%, b by 0.33% and c by 0.34%, and the angles too.", "The r²SCAN+U gap changes by −69 meV when squeezed and by +69 meV when stretched, so dE/d ln V is 3.46 eV and dE/dP is −19.4 meV per GPa.", "The least direct gap changes by −54 meV when squeezed and by +56 meV when stretched, so its dE/d ln V is 2.74 eV and its dE/dP is −15.4 meV per GPa.", "The integral of the spin density's size, which is 0.59 μB per atom, changes by −0.44% when squeezed and by +0.47% when stretched, so d ln m/d ln V is 0.23. The net moment doesn't change.", "The remaining notes are on the crystal's structure and ground state.", "The gap depends on the magnetic order: on the k-points of the final runs in r²SCAN+U, an order with opposed spins at +9.7 meV per Mn has a gap about 0.3 eV wider than the given order's."]}, "run_times": {"this_property": ["r²SCAN+U relaxation in a fixed cell, 9 runs (20 atoms, 180 k-points, spin-polarised): from 32 s (1 step) to 83 s (5 steps) on 16 vCPUs (AMD EPYC), summing to 9.7 min.", "r²SCAN+U single point with band energies, 3 runs (20 atoms, 180 k-points, spin-polarised): from 31 s to 33 s (both of those: bands at 70 k-points) on 16 vCPUs (AMD EPYC), summing to 97 s.", "Together these used 3.0 vCPU-hours."]}}